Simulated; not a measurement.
{"formula": "IO3", "space_group": "P-1", "property": "Bader charges", "method": {"name": "r²SCAN+rVV10, with Bader's analysis of the density", "program": "our DFT code", "known_error": "In our tests on over 100 crystals, our DFT code's and VASP's mean charges of an element differed by 0.01 e in the median, and by about 0.3 e at most, in perchlorates, where our DFT code's match a calculation with all the electrons."}, "notes": ["Sites are numbered by element in the order of the structure's list, and are given only where an element's atoms differ by 0.05 e or more.", "A Bader charge is not an oxidation state: in a salt it's usually smaller, and in an alloy it also counts how the atoms share the space.", "Our own script averages the atoms' charges, and gives any maximum of the density on a bond between two like atoms of a non-metal or metalloid to those atoms.", "The values leave out spin–orbit coupling.", "The remaining notes are on the crystal's structure and ground state.", "The gap in r²SCAN+rVV10 is typically 20 to 30% too narrow, by our tests."], "values": {"mean_charges_e": {"I": 3.16, "O": -1.05}, "charges_of_unlike_sites_e": {"I1": 3.58, "I2": 2.75, "O1": -1.0, "O2": -1.07, "O3": -1.1, "O4": -1.04, "O5": -1.06, "O6": -1.06}, "mean_basin_volumes_Å3": {"I": 11.9, "O": 13.8}}, "structure": {"cell": {"a": 4.98, "b": 6.718, "c": 6.768, "alpha": 97.29, "beta": 96.67, "gamma": 104.88}, "sites": [["I", "2i", 0.0033, 0.1704, 0.1711], ["I", "2i", 0.2065, 0.3431, 0.7214], ["O", "2i", 0.1529, 0.6947, 0.3541], ["O", "2i", 0.2049, 0.0445, 0.6996], ["O", "2i", 0.2123, 0.366, 0.0195], ["O", "2i", 0.2238, 0.9817, 0.0853], ["O", "2i", 0.2569, 0.6869, 0.7997], ["O", "2i", 0.2658, 0.2901, 0.3931]], "relaxed_in": "r²SCAN+rVV10", "starting_structure": "a calculated one from the Materials Project"}, "ground_state": {"method": "r²SCAN+rVV10", "program": "our DFT code", "energy_above_hull_meV_per_atom": 113, "magnetic_order": "none"}, "run_times": {"this_property": ["Our DFT code, r²SCAN+rVV10 single point with Bader charges (16 atoms, 200 k-points): 17 s on 16 vCPUs (AMD EPYC)."]}}